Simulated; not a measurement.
{"formula": "LiB6C", "space_group": "Amm2", "property": "Seebeck coefficient against doping and temperature", "of": {"carriers": "holes"}, "method": {"name": "Boltzmann equation at a constant relaxation time, on HSE06's bands with spin–orbit coupling", "program": "The DFT code and BoltzTraP2 26.3.1", "known_error": "In our only tests with gaps over 1 eV in r²SCAN, on three oxides and TiCoSb, whose gaps reach 2.2 eV, it fell short of all 14 measured coefficients, typically by a third. Our tests had bands that were fitted to HSE06's levels at fewer k-points."}, "notes": ["Each mass is that of one parabolic band with as many holes and the same conductivity or Seebeck coefficient.", "The values without an axis are for grains of all orientations side by side.", "While one sign of carrier conducts, the coefficient depends on how the relaxation time changes with energy, and not on its length. The second set of values has scattering in proportion to the density of states, which in doped crystals missed measurements by more, nearly always falling short, and sometimes had the wrong sign.", "Doping only moves the Fermi level in the static crystal's bands, which is crude at 10²¹ per cm³. Phonon drag and polarons are left out, and whether the crystal can be so doped or so heated isn't calculated.", "The remaining notes are on the crystal's structure and ground state.", "The gap in r²SCAN is typically 20 to 30% too narrow, by our tests."], "structure": {"cell": {"a": 4.693, "b": 8.987, "c": 5.635}, "sites": [["Li", "4d", 0, 0.206, 0], ["B", "4c", 0.3171, 0, 0.0634], ["B", "4c", 0.3166, 0, 0.578], ["B", "4e", 0.5, 0.1694, 0.158], ["B", "4e", 0.5, 0.169, 0.4829], ["B", "8f", 0.1937, 0.0978, 0.3214], ["C", "4c", 0.146, 0, 0.8194]], "relaxed_in": "r²SCAN", "starting_structure": "a calculated one from the Materials Project"}, "values": {"net_doping_per_cm3": [1e+18, 1e+19, 1e+20, 1e+21], "seebeck_coefficient_microvolt_per_K": {"300 K": [396, 207, 70, 66], "600 K": [505, 311, 157, 116], "900 K": [613, 418, 250, 156]}, "seebeck_coefficient_with_scattering_by_density_of_states_microvolt_per_K": {"300 K": [347, 161, 34, -2], "600 K": [434, 239, 69, -16], "900 K": [495, 298, 116, -1]}, "seebeck_coefficient_by_axis_microvolt_per_K": {"a": {"300 K": [397, 208, 71, 64], "600 K": [508, 314, 161, 114], "900 K": [616, 421, 253, 154]}, "b": {"300 K": [393, 203, 63, 95], "600 K": [495, 301, 147, 154], "900 K": [615, 421, 261, 193]}, "c": {"300 K": [398, 208, 72, 56], "600 K": [507, 314, 159, 100], "900 K": [609, 414, 243, 139]}}, "conductivity_over_relaxation_time_1e18_per_ohm_m_s": {"300 K": [0.06, 0.59, 5.3, 39], "600 K": [0.054, 0.54, 4.9, 37], "900 K": [0.047, 0.46, 4.3, 34]}, "conductivity_over_relaxation_time_by_axis_1e18_per_ohm_m_s": {"a": {"300 K": [0.063, 0.62, 5.7, 45], "600 K": [0.058, 0.58, 5.4, 41], "900 K": [0.051, 0.51, 4.8, 38]}, "b": {"300 K": [0.038, 0.38, 3.1, 19], "600 K": [0.033, 0.33, 2.8, 21], "900 K": [0.028, 0.27, 2.5, 21]}, "c": {"300 K": [0.077, 0.76, 7.0, 54], "600 K": [0.072, 0.71, 6.6, 48], "900 K": [0.062, 0.61, 5.7, 42]}}, "undoped_seebeck_coefficient_microvolt_per_K": {"900 K": -342}, "undoped_seebeck_coefficient_with_scattering_by_density_of_states_microvolt_per_K": {"900 K": -775}, "undoped_seebeck_coefficient_by_axis_microvolt_per_K": {"a": {"900 K": -504}, "b": {"900 K": -289}, "c": {"900 K": -179}}, "undoped_conductivity_over_relaxation_time_1e18_per_ohm_m_s": {"900 K": 8.3e-06}, "undoped_conductivity_over_relaxation_time_by_axis_1e18_per_ohm_m_s": {"a": {"900 K": 1.1e-05}, "b": {"900 K": 4.7e-06}, "c": {"900 K": 9.4e-06}}, "undoped_carriers_of_each_sign_per_cm3": {"900 K": 63000000000000.0}, "fermi_level_below_the_valence_band_top_eV": {"300 K": [-0.05, 0.02, 0.15, 0.39], "600 K": [-0.17, -0.04, 0.12, 0.36], "900 K": [-0.32, -0.14, 0.06, 0.32]}, "conductivity_mass_in_electron_masses": {"300 K": [0.47, 0.48, 0.54, 0.72], "600 K": [0.52, 0.52, 0.57, 0.77], "900 K": [0.6, 0.61, 0.65, 0.84]}, "seebeck_mass_in_electron_masses": {"300 K": [0.47, 0.47, 0.52, 2.2], "600 K": [0.55, 0.56, 0.7, 2.2], "900 K": [0.84, 0.86, 1.1, 2.2]}, "highest_power_factor_over_relaxation_time_1e10_W_per_m_K2_s": {"300 K": 17, "600 K": 49, "900 K": 82}, "doping_at_that_power_factor_per_cm3": {"300 K": 1e+21, "600 K": 1e+21, "900 K": 1e+21}, "seebeck_coefficient_at_that_power_factor_microvolt_per_K": {"300 K": 66, "600 K": 116, "900 K": 156}, "with_a_coefficient_of_at_least_100_microvolt_per_K": {"highest_power_factor_over_relaxation_time_1e10_W_per_m_K2_s": {"300 K": 2.9}, "doping_at_that_power_factor_per_cm3": {"300 K": 3e+19}, "seebeck_coefficient_at_that_power_factor_microvolt_per_K": {"300 K": 131}}, "gap_of_these_bands_eV": 2.07}, "ground_state": {"method": "r²SCAN", "program": "dft", "energy_above_hull_meV_per_atom": 0, "magnetic_order": "none"}, "notes_on_the_results": {"notes": ["HSE06's levels were calculated at every k-point. A rough fit to them, from r²SCAN's bands, served only to choose the first of those k-points.", "The bands have a gap of 2.07 eV, against a gap of 1.51 eV in r²SCAN with spin–orbit coupling.", "Within 0.3 eV of their top, the valence bands have maxima at the zone-boundary point k = (0, 1, 0) (one valley) and at Γ (one valley, 0.28 eV lower). Here k is in the reciprocal axes of the conventional cell. Valleys with a barrier of under 15 meV between them count as one. Where two bands cross, the interpolation can make the crossing look like a valley.", "The sums count the calculated bands' states within 1.2 eV of the band edges, with BoltzTraP2's limit on the Fermi function's argument (fd._FD_XMAX) set to 60. For the second set, our script finds the mean squared velocity at each energy in bins of 0.005 meV, on up to eight randomly shifted k-meshes.", "BoltzTraP2 interpolated the bands from 208 k-points that symmetry leaves distinct, and misses further points near the edges by about 2 meV. As a check, the sums were repeated with those further points in the interpolation, with other random shifts. That changes the given tables of Seebeck coefficients and conductivities by 2% or less, with a coefficient's size taken as at least 86 μV/K and at most 500.", "The undoped values hang on the gap, and the coefficient above all on the assumption that electrons and holes have the same relaxation time. At 900 K they hold only for a perfect crystal, since a real one's defects can outnumber so few carriers. At 300 and 600 K so few carriers cross the gap that they aren't given.", "The highest power factor is sought among the dopings of 10¹⁷ to 10²¹ per cm³ that give the coefficient the carriers' own sign, and leave the Fermi level within 0.5 eV of the gap. At 300, 600 and 900 K it is still rising at one of those limits. At 300 K its coefficient is under 100 μV/K in size, so the carriers' own conduction of heat would leave a poor thermoelectric."]}, "run_times": {"this_property": ["r²SCAN+SOC single point with band energies, 5 runs (16 atoms, 72 k-points): from 7 s (bands at 18 k-points) to 19 s (bands at 104 k-points) on 16 vCPUs (AMD EPYC), summing to 61 s.", "Gaussian-process model of a hybrid's correction to the bands, 4 runs: 1 s each on 4 vCPUs (Intel Xeon), summing to 4 s.", "HSE06+SOC single point with band energies, 3 runs (16 atoms, 60 k-points, light settings): from 49 s (bands at 20 k-points) to 1.7 min (bands at 28 k-points) on 16 vCPUs (AMD EPYC), summing to 3.5 min.", "HSE06+SOC single point with band energies, 2 runs (16 atoms, 60 k-points, light settings): 68 s (bands at 12 k-points) and 25 min (bands at 246 k-points) on 16 vCPUs (Intel Xeon).", "BoltzTraP2, band interpolation and Boltzmann transport, 2 runs (16 atoms, 5 bands): 18 s (240 irreducible k-points) and 20 s (208 irreducible k-points) on 4 vCPUs (AMD EPYC).", "BoltzTraP2, band interpolation and search for valleys (16 atoms, 5 bands, 208 irreducible k-points): 5 s on 4 vCPUs (AMD EPYC).", "Together these used 8.2 vCPU-hours."]}}